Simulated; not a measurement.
{"step": "Rh(chd)* + O* → Rh* + cyclo[CH(O)CH2CH2CHCHCH]*", "abbreviations": {"chd": "1,3-cyclohexadiene, C6H8"}, "face": "Rh(111)", "about": "Part of a network of reactions for the thermal atomic layer deposition of Rh on itself. The slab was cut from the crystal at rev-vdW-DF2's lattice (a = 3.811 Å), and is 6.6 Å thick, with its lowest 50% of atoms held. In rev-vdW-DF2's tests of this slab with Cl, CO and an adatom, a finer k-mesh than the energies' moved an energy of adsorption by up to 0.01 eV (0.6%), a wider cell (where the site was the same) by 0.04 eV (2.1%), and more held layers by 0.06 eV (3.0%), where the percentages are of those energies' mean size. The clean slab has no moment in rev-vdW-DF2, but r²SCAN+rVV10 has a magnetic state that is 3 meV an atom lower, which isn't used.", "method": "Plane-wave PAW DFT in our DFT code. rev-vdW-DF2 made the structures and vibrations, from starts that learned potentials proposed, and r²SCAN+rVV10, optB88-vdW and RPBE are single points on those structures. optB88-vdW is close kin to rev-vdW-DF2, so their agreement shows little, and RPBE has no dispersion, so it binds large fragments too weakly. A star marks what is adsorbed. Each fragment is alone in its cell on a clean face, where a film that grows is crowded and rough. Energies are electronic, with no zero-point energy unless they say so. The slab is Rh64, with its lowest 32 atoms held, in a cell of 1.01 nm² by 25 Å, with a dipole correction. Its k-mesh is 2×2 shifted for structures and 3×3 shifted for energies, which are extrapolated from a Gaussian smearing of 0.2 eV. Each energy had a search for lower electronic states. rev-vdW-DF2's also tested for a magnet, and the other methods have spin only where it found one. Wavenumbers are with the slab held still, so by the reduced mass the stretch of a bond to one of its atoms is too low, by up to about half where that atom is much the lighter. Reactants and products are each at their lowest found, and apart, from runs that aren't among those timed here. Atoms count as bonded within 1.22 times the sum of their covalent radii plus 0.1 Å, and hollows of different stacking aren't told apart.", "search": "The learned potential PET-MAD began 64 scans, and refined the lowest, which it also tried at 24 other places. Another learned potential climbed from 32 copies of the lowest tops. DFT tried 1 of the lowest paths, and a lower one may exist. Moves between sites and conformers are taken to be faster than the step. One calculator jumped between all these structures, which is the likely cause of any warning on its trajectory's energy.", "known_errors": ["Against 15 barriers of small molecules on Ru, Rh, Ir and NiAl, derived from measurements (three are those of functionals that match molecular beams, one of them RPBE), the mean absolute error was 0.41 eV (46% of the mean size) in rev-vdW-DF2, 0.50 (55%) in r²SCAN+rVV10, 0.35 (39%) in optB88-vdW and 0.16 (18%) in RPBE. On average rev-vdW-DF2 put the 7 from the gas 0.56 eV (77%) too low, the 5 splittings on the surface 0.29 eV (31%) too low and the 3 recombinations 0.28 eV (22%) too high. In rev-vdW-DF2, 29 differences between them of over 0.2 eV (0.87 on average) were 58% off, and 86% had the right sign. So rev-vdW-DF2 missed our pass mark (0.2 eV and 25%, with differences under 50% off and 85% right in sign). RPBE met it. Trends between faces are barely tested. No measured case had a halogen, a precursor or a large ligand, or was on Mo or a silicide.", "In all 26 whole reactions that were checked against tabulated enthalpies (of metal halides, carbonyls and RuO₄), all four methods put the way from the gaseous precursor to the film too far uphill, by a mean 1.6 to 1.9 eV a molecule (47% to 57% of the mean size). Their spread doesn't show this error, and how it's shared among the steps is unknown.", "A random 162 steps were searched again on PET-MAD alone, about three times as hard and from another seed. In rev-vdW-DF2 its top was over 0.1 eV lower (about 14% of a typical barrier) in 24, and that much higher in 11. Only 10 of the lower ones were converged saddles that lead to the products, and those were at most 0.5 eV lower.", "As a test of the program alone, VASP made r²SCAN+rVV10 single points on the same structures for 1099 steps of smaller fragments without spin. Its barriers differed from our DFT code's by a mean 0.004 eV (0.6% of their mean size), and by at most 0.03."], "outcome": "The top is a saddle that was converged on DFT's forces, with a negative curvature along its mode. DFT relaxations from its two sides gave the structures before and after it. Those could stop at 0.05 eV/Å, so either may be a shelf and no true minimum. It's the highest point of a path of several stages, not all of which DFT followed.", "top_above_the_reactants_eV": {"r²SCAN+rVV10": 1.75, "optB88-vdW": 1.69, "RPBE": 2.29}, "reaction_energy_eV": {"rev-vdW-DF2": 0.6, "r²SCAN+rVV10": 0.54, "optB88-vdW": 0.63, "RPBE": 1.24, "range": "0.70 eV, 93% of their mean size (0.09 eV without RPBE)", "signs": "agree"}, "rates": {"about": "By transition-state theory, at kT/h over the highest in free energy of the top and the two sides, with no tunnelling, diffusion or count of equivalent paths. Where two fragments meet, a constant is per site, and is to be multiplied by both coverages. The adsorbate's atoms vibrate harmonically on a rigid slab, with imaginary modes and those under 50 cm⁻¹ raised to that, which understates the entropy of what is loosely bound.", "°C": [200, 300, 400], "forward": {"rev-vdW-DF2_zero_point_change_to_the_top_eV": -0.07, "rev-vdW-DF2_prefactor_over_the_top_at_300_°C_per_s": "3.8e+11", "log10_rate_constant_per_s": {"rev-vdW-DF2": [-5.8, -2.8, -0.7], "r²SCAN+rVV10": [-6.3, -3.2, -1.0], "optB88-vdW": [-5.6, -2.6, -0.5], "RPBE": [-12.1, -7.9, -5.0], "range": [6.5, 5.3, 4.5], "range_without_RPBE": [0.7, 0.6, 0.5]}}, "backward": {"rev-vdW-DF2_zero_point_change_to_the_top_eV": -0.08, "rev-vdW-DF2_prefactor_over_the_top_at_300_°C_per_s": "7.5e+12", "log10_rate_constant_per_s": {"rev-vdW-DF2": [1.9, 3.9, 5.3], "r²SCAN+rVV10": [0.8, 3.0, 4.5], "optB88-vdW": [2.4, 4.3, 5.6], "RPBE": [2.5, 4.4, 5.7], "range": [1.7, 1.4, 1.2], "range_without_RPBE": [1.6, 1.3, 1.1]}}}, "in_rev-vdW-DF2": {"apart": {"Rh(chd)*": "Rh to 3 Rh", "O*": "O to 3 Rh", "Rh*": "Rh to 3 Rh", "cyclo[CH(O)CH2CH2CHCHCH]*": "O to 2 Rh; C to 1 Rh (×3)"}, "along_the_path": {"before": {"eV_against_the_top_on_the_structures_mesh": -1.04, "parting_Rh1–C4_Å": 2.1, "forming_C14–O16_Å": 3.61, "bonded": "Rh to 3 Rh; C to 2 Rh; H to 1 Rh; O to 3 Rh"}, "top": {"eV_against_the_top_on_the_structures_mesh": 0.0, "parting_Rh1–C4_Å": 2.05, "forming_C14–O16_Å": 1.86, "bonded": "Rh to 4 Rh; C to 1 Rh; O to 3 Rh"}, "after": {"eV_against_the_top_on_the_structures_mesh": -0.61, "parting_Rh1–C4_Å": 2.17, "forming_C14–O16_Å": 1.45, "bonded": "Rh to 3 Rh; C to 1 Rh; O to 3 Rh"}}, "at_the_top": {"bonds_to_the_slab_Å": {"Rh1–Rh(s)": [2.41, 2.49, 2.73, 3.09], "C6–Rh(s)": [2.17], "O16–Rh(s)": [2.03, 2.09, 2.11]}, "own_bonds_Å": {"Rh1–C2": 2.25, "Rh1–C4": 2.05, "C2–C4": 1.44, "C4–C6": 1.48, "C6–C8": 1.53, "C8–C11": 1.54, "C2–C14": 1.43, "C11–C14": 1.51}, "bader_charge_e": -0.5, "bader_charges_e": {"Rh1": 0.14, "C2": -0.1, "C4": -0.09, "C6": -0.07, "C8": 0.03, "C11": 0.03, "C14": 0.14, "O16": -0.78}, "work_function_eV": {"clean": 5.43, "with_it": 4.22}, "d_band_centre_of_the_bonded_atoms_when_clean_eV": -1.77, "largest_move_of_a_slab_atom_Å": 0.42, "wavenumbers_cm-1": "385i 62 85 104 146 151 176 193 212 296 343 377 390 461 521 537 576 708 718 799 818 851 889 905 946 985 1046 1067 1069 1118 1155 1186 1229 1283 1311 1329 1360 1388 1395 1408 2701 2825 2882 2927 2947 2962 3053 3068", "structure_Å": "Rh1 0.00 0.00 1.96; C2 1.35 0.74 3.59; H3 0.62 1.12 4.31; C4 1.43 -0.66 3.28; H5 0.84 -1.37 3.87; C6 2.58 -1.17 2.50; H7 2.67 -2.26 2.57; C8 3.88 -0.48 2.91; H9 4.19 -0.95 3.86; H10 4.71 -0.72 2.20; C11 3.80 1.05 3.11; H12 4.37 1.58 2.32; H13 4.30 1.33 4.05; C14 2.41 1.63 3.18; H15 2.35 2.65 3.55; O16 2.14 2.15 1.41; Rh(s) -0.80 -1.04 -0.05; Rh(s) -2.01 1.36 0.05; Rh(s) 2.01 -0.99 0.42; Rh(s) 0.68 1.47 0.07; Rh(s) 2.02 3.76 0.06; Rh(s) 3.38 1.40 0.00"}}, "run_times": ["a search for a fragment's poses with the learned potential PET-MAD (79 atoms): 431 s on 16 vCPUs (AMD EPYC).", "a search for a step's saddles with the learned potential PET-MAD (80 atoms): 3,593 s on 16 vCPUs (AMD EPYC).", "rev-vdW-DF2 search for a saddle and its ends in our DFT code, with the learned potential PET-MAD choosing the steps (80 atoms): 580 s on 16 vCPUs (AMD EPYC).", "rev-vdW-DF2 relaxation of a slab in our DFT code (64 atoms): 27 s on 16 vCPUs (AMD EPYC).", "rev-vdW-DF2 single point on a slab in our DFT code, with a search for lower electronic states, 3 runs (64 to 80 atoms): 18 to 313 s each on 16 vCPUs (AMD EPYC).", "r²SCAN+rVV10 single point on a slab in our DFT code, with a search for lower electronic states, 2 runs (64 to 80 atoms): 101 to 261 s each on 16 vCPUs (AMD EPYC, Intel Xeon).", "optB88-vdW single point on a slab in our DFT code, with a search for lower electronic states, 2 runs (64 to 80 atoms): 40 to 308 s each on 16 vCPUs (AMD EPYC, Intel Xeon).", "RPBE single point on a slab in our DFT code, with a search for lower electronic states, 2 runs (64 to 80 atoms): 29 to 109 s each on 16 vCPUs (AMD EPYC, Intel Xeon).", "searches for saddles and their ends with a learned potential, and not DFT (80 atoms): 9 s on one shared H100.", "rev-vdW-DF2 force constants of an adsorbate by finite differences in our DFT code, 3 runs (80 atoms): 586 to 1,658 s each on 16 vCPUs (AMD EPYC, Intel Xeon)."]}